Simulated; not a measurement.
{"property": "formation energy and charge levels of a defect in a 2D semiconductor or insulator", "host": "monolayer WSe₂ (2H)", "formula": "WSe2", "defect": "a vacancy on a site of Se beside a vacancy on a site of Se across the layer", "symbol": "v_Se–v_Se(across)", "series": ["Atoms on a site of Se, beside a vacancy on a site of Se across the layer, in monolayer WSe₂, with what is put in changing", "Monolayers with a vacancy on the site of an anion beside a vacancy on the site of an anion across the layer, with the host changing"], "method": "Plane-wave PAW DFT in our DFT code, on a free-standing monolayer that repeats only in its plane, with no symmetry and no vibrations. r²SCAN+rVV10 made 56 rough relaxations in a cell of 48 sites at one k-point, from different sites, remade bonds, random moves and net spins, and from the lowest neutral shapes among 120 relaxations in the learned potential PET-MAD and in another. r²SCAN+rVV10 relaxed the lowest few at each charge in the main cell of 108 sites at Γ, and HSE06, which has no dispersion here, relaxed the lowest few of those, and each charge's shape at the next. r²SCAN+rVV10 also tried HSE06's lowest. rev-vdW-DF2 relaxed only r²SCAN+rVV10's lowest, or failing that HSE06's. Each of these three functionals has its own lattice, which is held. Forces were brought under 0.025 eV/Å. The charges from −2 to +2 were tried. The screened hybrid is a single point on HSE06's structure. It is r²SCAN with a share of exact exchange that follows the sheet's calculated screening, from 6% at short range to 100% at long range. Spin–orbit coupling is only in the values that name it, which are single points with any moment along the normal. Each listed charge's lowest state in the main cell was tested by our DFT code's search for lower electronic states. A charged cell is corrected to a lone defect by our own form of the dielectric-slab correction (after Komsa and others, Phys. Rev. X 4, 031044), with r²SCAN+rVV10's static polarisabilities and the far atoms' potentials.", "lab_check_and_known_error": "This kind missed its lab check for levels, sites and ionisation energies, and passed it for the type of doping. The levels were measured by tunnelling in Mo and W dichalcogenides on substrates, while these sheets are free, and are themselves uncertain by 0.1 to 0.35 eV. With spin–orbit shifts added, HSE06's one-electron levels missed 21 measured depths by 0.30 eV on average (14% of the gap, against a mark of 10%), mostly by being shallower, and ordered 87% of clearly different pairs rightly. Its charge transition levels missed 12 by 0.29 eV (15%), the screened hybrid's by 0.27 (14%), and both ordered only 55% rightly. HSE06 had the measured type of doping in 24 of 26 cases, and the site, shape or spin in 10 of 14, some of them measured on thicker crystals, and two hosts' ionisation energies missed by 3% on average. Before doubtful measurements were set aside those were 25 of 29, 10 of 15 and, for three hosts, 6%. No formation energy was checked against a measurement. In r²SCAN+rVV10, and mostly in Mo and W dichalcogenides, a cell about twice as large moved formation energies and levels by 0.02 eV on average (under 1% of the mean energy or gap), though a shallow carrier's can move by 0.2. In that functional VASP repeated 49 formation energies to 0.02 eV on average (0.7% of their mean size), and 99 levels to under 0.01 eV (0.3% of the gap). In 59 cases from across this kind, a search with three times the starts found an HSE06 state that was over 0.1 eV lower (4% of a typical gap) at 10 of 195 charges, by up to 0.85 eV, though at none in a Mo or W dichalcogenide.", "definitions": "A defect counts as named while its guests stay near their sites and no other atom leaves its own by most of a bond. Other defects of the same atoms, such as swaps, weren't searched in full. Charge transition levels are thermodynamic, between the lowest shapes and spins found at each charge, and include the weakly screened energy of charging a sheet in vacuum. Of the band gaps, only the screened hybrid's and G₀W₀'s have that energy too, so a level just beyond another method's edge (a negative depth) can be inside a free sheet's gap. The screened hybrid's depths can be a few tenths of an eV too large, as its gap is mostly wider than G₀W₀'s and lacks spin–orbit coupling. A substrate or a dielectric would narrow the gap, and make donors and acceptors shallower. A carrier spreads over the cell if its mean weight on the outer half of the atoms is over 60% of that on all. A charge that is only such a carrier isn't counted, and a method that doesn't hold a charge has no value for its levels. A defect that is positive at mid-gap acts as a donor, and one that is negative as an acceptor, while a neutral one may still be a deep trap. There two charges are given where a level lies within 0.1 eV, and a neutral defect's spread carrier counts as given up. The screening length is 2π times the in-plane polarisability. One-electron levels are Kohn–Sham eigenvalues above that method's valence band, aligned by the far atoms with no charge correction. They're among the ten bands on either side of the last filled one, less those that spread over the cell. Without spin or spin–orbit coupling each holds two electrons. HSE06's solid reservoirs have r²SCAN+rVV10's cells, which are scaled to its own minimum unless they hold layers, chains or molecules. In a limit that is rich in one of the host's elements, the monolayer sets the other's, and no further compound is considered. A method in which the monolayer is unstable against its elements has no such limits. Heights count from the bent sheet, and nearest atoms are in Å from the defect's middle, with z along the normal. Moments are Hirshfeld's. A small v is a vacancy.", "notes": ["At the charge +2, r²SCAN+rVV10 didn't hold a further hole at the defect.", "At the charge +1, HSE06 didn't hold a further hole at the defect."], "host_values": {"lattice_constants_Å": {"HSE06": [3.287], "r²SCAN+rVV10": [3.299], "rev-vdW-DF2": [3.304]}, "bonds_in_HSE06_Å": {"W–Se": [2.52]}, "band_gap_eV": {"HSE06": 2.08, "screened hybrid": 2.58, "r²SCAN+rVV10": 1.7, "rev-vdW-DF2": 1.6, "r²SCAN+rVV10 with spin–orbit coupling": 1.41, "G₀W₀ from r²SCAN, on HSE06's structure": 2.35}, "valence_band_from_the_vacuum_eV": {"HSE06": -5.47, "screened hybrid": -5.77, "r²SCAN+rVV10": -5.34, "rev-vdW-DF2": -5.31, "r²SCAN+rVV10 with spin–orbit coupling": -5.09}, "static_screening_length_in_r²SCAN+rVV10_Å": 44.1, "formation_energy_eV_per_formula_unit": {"HSE06": -1.94, "r²SCAN+rVV10": -1.62, "rev-vdW-DF2": -1.48}}, "formation_energy_when_neutral_eV": {"from solid Se (P3_121)": {"HSE06": 5.35, "r²SCAN+rVV10": 5.27, "rev-vdW-DF2": 4.85}, "W-rich": {"HSE06": 3.41, "r²SCAN+rVV10": 3.65, "rev-vdW-DF2": 3.37}, "Se-rich": {"HSE06": 5.35, "r²SCAN+rVV10": 5.27, "rev-vdW-DF2": 4.85}}, "energy_to_part_it_into_its_two_neutral_defects_eV": {"HSE06": 0.47, "r²SCAN+rVV10": 0.52, "rev-vdW-DF2": 0.51}, "charge_with_the_Fermi_level_at_mid_gap": {"HSE06": "0", "screened hybrid": "0", "r²SCAN+rVV10": "0", "rev-vdW-DF2": "0"}, "charges_stable_within_the_gap": {"HSE06": [0, -1], "screened hybrid": [0, -1]}, "charge_transition_levels": [{"transition": "(0/-1)", "from_the_vacuum_eV": {"HSE06": -3.84, "screened hybrid": -3.87, "r²SCAN+rVV10": -3.89, "rev-vdW-DF2": -3.9, "r²SCAN+rVV10 with spin–orbit coupling": -3.88}, "above_the_valence_band_eV": {"HSE06": 1.64, "screened hybrid": 1.9, "r²SCAN+rVV10": 1.46, "rev-vdW-DF2": 1.41, "r²SCAN+rVV10 with spin–orbit coupling": 1.21}, "below_the_conduction_band_eV": {"HSE06": 0.44, "screened hybrid": 0.68, "r²SCAN+rVV10": 0.24, "rev-vdW-DF2": 0.19, "r²SCAN+rVV10 with spin–orbit coupling": 0.2}}, {"transition": "(-1/-2)", "from_the_vacuum_eV": {"HSE06": -2.99, "screened hybrid": -3.02, "r²SCAN+rVV10": -3.06, "rev-vdW-DF2": -3.14, "r²SCAN+rVV10 with spin–orbit coupling": -3.05}, "above_the_valence_band_eV": {"HSE06": 2.48, "screened hybrid": 2.75, "r²SCAN+rVV10": 2.28, "rev-vdW-DF2": 2.18, "r²SCAN+rVV10 with spin–orbit coupling": 2.04}, "below_the_conduction_band_eV": {"HSE06": -0.41, "screened hybrid": -0.17, "r²SCAN+rVV10": -0.58, "rev-vdW-DF2": -0.58, "r²SCAN+rVV10 with spin–orbit coupling": -0.63}}], "agreement_of_the_methods": "HSE06, r²SCAN+rVV10 and rev-vdW-DF2 agree on the sign of the formation energy from the elements, and span 0.50 eV, or 9% of the largest. HSE06, screened hybrid, r²SCAN+rVV10 and rev-vdW-DF2 agree on its charge at mid-gap. From the vacuum, the 4 functionals' (0/-1) levels span 0.06 eV, or 3% of HSE06's gap. From the vacuum, the 4 functionals' (-1/-2) levels span 0.15 eV, or 7% of HSE06's gap.", "states": [{"charge": 0, "method": "HSE06", "net_spin_μB": 0, "structure": "A site of Se is empty, and around it W–W is 2.80 Å, against 3.29 Å in the perfect sheet. A site of Se is empty, and around it W–W is 2.80 Å, against 3.29 Å in the perfect sheet. The two sites are 3.32 Å apart, one above the other. Of the host's atoms, these have drawn together: W–W from 3.29 to 2.80 Å (×3).", "one_electron_levels_in_the_gap_eV": {"HSE06": ["1.66 (×2): empty, 67% on W, 33% on Se"], "r²SCAN+rVV10 with spin–orbit coupling": ["0.92 (×2): empty", "1.16 (×2): empty"]}, "nearest_atoms": ["W 0.00 -1.62 0.00", "W 1.40 0.81 0.00", "W -1.40 0.81 0.00", "Se 1.59 2.71 -1.65", "Se -1.56 -2.73 -1.65", "Se 1.56 -2.73 1.65", "Se 1.56 -2.73 -1.65", "Se 1.59 2.71 1.65", "Se -1.56 -2.73 1.65", "Se -1.59 2.72 1.65", "Se -1.59 2.72 -1.65", "Se 3.15 0.02 1.65", "Se 3.15 0.02 -1.65", "Se -3.15 0.02 1.65", "Se -3.15 0.02 -1.65"]}, {"charge": -1, "method": "HSE06", "net_spin_μB": 1, "structure": "A site of Se is empty, and around it W–W is 2.73, 2.75 and 2.97 Å, against 3.29 Å in the perfect sheet. A site of Se is empty, and around it W–W is 2.73, 2.75 and 2.97 Å, against 3.29 Å in the perfect sheet. The two sites are 3.32 Å apart, one above the other. Of the host's atoms, these have drawn together: W–W from 3.29 to 2.73 Å and W–W from 3.29 to 2.75 Å.", "largest_moments_μB": ["W 0.37", "W 0.35", "W -0.08"], "one_electron_levels_in_the_gap_eV": {"HSE06": ["0.94: up, filled, 67% on W, 33% on Se", "1.78: down, empty, 66% on W, 34% on Se"], "r²SCAN+rVV10 with spin–orbit coupling": ["0.74: filled", "1.11: empty"]}, "charge_correction_eV": 0.75, "nearest_atoms": ["W 0.01 -1.56 0.00", "W 1.48 0.74 0.00", "W -1.48 0.75 0.00", "Se -1.56 -2.71 1.65", "Se -1.56 -2.71 -1.65", "Se 1.57 -2.71 1.65", "Se 1.57 -2.71 -1.65", "Se 1.60 2.69 1.64", "Se 1.60 2.69 -1.64", "Se -1.60 2.70 1.64", "Se -1.60 2.70 -1.64", "Se 3.20 0.00 1.67", "Se 3.20 0.00 -1.67", "Se -3.20 0.01 1.67", "Se -3.20 0.01 -1.67"]}, {"charge": -2, "method": "HSE06", "net_spin_μB": 0, "structure": "A site of Se is empty, and around it W–W is 2.67 (×2) and 3.10 Å, against 3.29 Å in the perfect sheet. A site of Se is empty, and around it W–W is 2.67 (×2) and 3.10 Å, against 3.29 Å in the perfect sheet. The two sites are 3.32 Å apart, one above the other. Of the host's atoms, these have drawn together: W–W from 3.29 to 2.67 Å and W–W from 3.29 to 2.68 Å.", "one_electron_levels_in_the_gap_eV": {"HSE06": ["0.02: filled, 70% on W, 30% on Se", "1.12: filled, 66% on W, 34% on Se"], "r²SCAN+rVV10 with spin–orbit coupling": ["0.87 (×2): filled"]}, "charge_correction_eV": 3.02, "nearest_atoms": ["W -0.01 -1.51 0.00", "W -1.55 0.67 0.00", "W 1.55 0.67 0.00", "Se 1.60 2.67 1.62", "Se 1.60 2.67 -1.62", "Se 1.58 -2.68 1.64", "Se 1.58 -2.68 -1.64", "Se -1.61 2.67 1.62", "Se -1.61 2.67 -1.62", "Se -1.58 -2.69 1.65", "Se -1.58 -2.69 -1.65", "Se -3.24 0.00 1.69", "Se -3.24 0.00 -1.69", "Se 3.24 0.00 1.69", "Se 3.24 0.00 -1.69"], "next_states_found": [{"higher_by_eV": {"HSE06": 0.42}, "net_spin_μB": 2, "structure": "A site of Se is empty, and around it W–W is 2.84 Å, against 3.29 Å in the perfect sheet. A site of Se is empty, and around it W–W is 2.84 Å, against 3.29 Å in the perfect sheet. The two sites are 3.32 Å apart, one above the other. Of the host's atoms, these have drawn together: W–W from 3.29 to 2.84 Å (×3)."}]}], "run_times": ["r²SCAN+rVV10 single point in our DFT code (48 atoms): 18 s on 4 vCPUs (AMD EPYC).", "r²SCAN+rVV10 rough relaxations of the search, up to eight in turn, in our DFT code, 13 runs (46 atoms): 31 to 784 s each on 4 vCPUs (AMD EPYC, Intel Xeon).", "relaxations with a learned potential, and not DFT (46 atoms): 8 s on one shared H100.", "relaxations with the learned potential PET-MAD, and not DFT (46 atoms): 126 s on 16 vCPUs (AMD EPYC).", "r²SCAN+rVV10 single point in our DFT code, 5 runs (106 to 108 atoms): 35 to 76 s each on 16 vCPUs (AMD EPYC).", "r²SCAN+rVV10 relaxation in our DFT code, 6 runs (106 atoms): 46 to 382 s each on 16 vCPUs (AMD EPYC, Intel Xeon).", "HSE06 single point in our DFT code (108 atoms): 14 s on one H200.", "HSE06 relaxation in our DFT code, 5 runs (106 atoms): 11 to 44 s each on one H200.", "HSE06 relaxation in our DFT code, 2 runs (106 atoms): 14 to 20 s each on one H100.", "HSE06 search for a lower electronic state in our DFT code, 3 runs (106 atoms): 37 to 56 s each on one H200.", "r²SCAN+rVV10 search for a lower electronic state in our DFT code, 3 runs (106 atoms): 215 to 369 s each on 16 vCPUs (AMD EPYC).", "screened hybrid single point in our DFT code (108 atoms): 24 s on one H100.", "screened hybrid single point with a search for a lower electronic state in our DFT code, 2 runs (106 atoms): 38 to 97 s each on one H200.", "rev-vdW-DF2 single point in our DFT code (108 atoms): 27 s on 16 vCPUs (AMD EPYC).", "rev-vdW-DF2 relaxation with a search for a lower electronic state in our DFT code, 3 runs (106 atoms): 44 to 166 s each on 16 vCPUs (AMD EPYC).", "r²SCAN+rVV10 spin–orbit single point in our DFT code (108 atoms): 14 s on one H100.", "r²SCAN+rVV10 spin–orbit single point with a search for a lower electronic state in our DFT code, 2 runs (106 atoms): 21 to 36 s each on one H200.", "screened hybrid single point with a search for a lower electronic state in our DFT code (106 atoms): 62 s on one H100.", "r²SCAN+rVV10 spin–orbit single point with a search for a lower electronic state in our DFT code (106 atoms): 26 s on one H100."]}